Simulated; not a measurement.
{"formula": "EuAsO2Cl", "space_group": "P2_1/m", "property": "effective masses", "method": {"name": "r²SCAN without spin–orbit coupling or phonons, as the bare bands' conductivity masses, averaged over each edge's carriers at 300 K", "program": "The DFT code and BoltzTraP2 26.3.1", "known_error": "We have no test on magnets or on bands as narrow as its holes', whose masses depend strongly on the functional, and whose real carriers often hop as small polarons."}, "notes": ["A carrier's mass is the harmonic mean over directions.", "The distance to the next band is the least at one k-point, among the states within 0.1 eV of the edge.", "A density-of-states mass is that of one band with both spins which would hold as many carriers.", "Spin–orbit coupling on its heavy atoms can change the masses markedly.", "The moments are held in their order, which a real crystal may have lost at 300 K. Another order, even of nearly the same energy, can halve or double a heavy mass.", "Values are capped at 50 mₑ. A heavier mass is only rough, and the interpolation's noise can make it far too light.", "r²SCAN puts europium's filled 4f states too high, so the holes here may be theirs where a real crystal's aren't.", "Coordinates of k are in the reciprocal axes of the conventional cell.", "The remaining notes are on the crystal's structure and ground state.", "r²SCAN can make the volume of a compound of divalent Eu 5% too small.", "r²SCAN puts europium's filled 4f states too high, so the real gap may be much wider than r²SCAN's.", "r²SCAN can choose the wrong magnetic order, or give one to a crystal that really has none."], "caution": "Some of these results are doubtful; see the notes after them.", "values": {"electron_mass_mₑ": 0.99, "electron_masses_by_direction_mₑ": {"along b": 0.4, "at 14° from [10−1]": 2.1, "at 11° from [101]": 11}, "electron_density_of_states_mass_mₑ": 2.1, "effective_density_of_conduction_states_at_300_K_per_cm3": 7.6e+19, "conduction_bottom_at": "near k = (0.51, 0.36, −0.49)", "distance_to_the_next_conduction_band_of_its_spin_eV": 0.28, "distance_to_the_conduction_bottom_of_the_other_spin_eV": 0.07, "hole_mass_mₑ": "over 50", "hole_masses_by_direction_mₑ": {"along b": 27, "at 5° from a": "over 50", "at 5° from the normal to the ab plane": "over 50"}, "hole_density_of_states_mass_mₑ": 30, "effective_density_of_valence_states_at_300_K_per_cm3": 4.1e+21, "valence_top_at": "Γ", "distance_to_the_next_valence_band_of_its_spin_eV": 0.0, "distance_to_the_valence_top_of_the_other_spin_eV": "over 3"}, "structure": {"cell": {"a": 6.837, "b": 4.14, "c": 7.169, "beta": 103.56}, "sites": [["Eu", "2e", 0.201, 0.25, 0.4241], ["As", "2e", 0.1324, 0.25, 0.9159], ["O", "2e", 0.9476, 0.25, 0.0654], ["O", "2e", 0.9912, 0.25, 0.6775], ["Cl", "2e", 0.5806, 0.25, 0.3151]], "relaxed_in": "r²SCAN", "starting_structure": "a calculated one from the Open Quantum Materials Database"}, "ground_state": {"method": "r²SCAN", "program": "dft", "energy_above_hull_meV_per_atom": 104, "magnetic_order": "ferromagnetic", "kind_of_order_is_decided_in_this_method": false}, "notes_on_the_results": {"notes": ["Holes, whose edge lies at Γ: 27.1 mₑ along b, 120 at 5° from a and 370 at 5° from the normal to the ab plane, with a harmonic mean of 63. Their density-of-states mass, that of one band with both spins which would hold as many carriers as all their valleys do, is 29.9 mₑ. At the edge's own wavevector, the next band of its spin lies 0.03 eV lower. Among the states within 0.1 eV of the edge, that vertical distance falls to zero. The other spin's edge lies about 3.33 eV lower.", "The gap of these bands, 0.53 eV, is well under HSE06's, 2.40, so their edges may be other states than the real ones, or have other shapes.", "The remaining notes are on the crystal's structure and ground state.", "The magnetic order is undecided, since the lowest states are too close to rank with confidence."]}, "run_times": {"this_property": ["r²SCAN single point with band energies, 7 runs (10 atoms, 224 k-points, spin-polarised): from 12 s (bands at 78 k-points) to 52 s (bands at 250 k-points) on 16 vCPUs, summing to 2.9 min.", "BoltzTraP2, band interpolation and Boltzmann transport (10 atoms, 18 bands, 620 irreducible k-points): 42 s on 4 vCPUs (AMD EPYC).", "Together these used 49 vCPU-minutes."]}}